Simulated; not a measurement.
{"formula": "Mg2Si", "space_group": "Fm-3m", "property": "sound speeds, the Debye temperature, and rough estimates of the thermal conductivity", "method": {"name": "Christoffel's equation for sound, starting from the crystal as relaxed in r²SCAN", "program": "dft", "run_in": "r²SCAN", "by_quantity": ["Debye temperature, longitudinal speed of sound, transverse speed of sound: r²SCAN, from the elastic constants"], "in_general": "The elastic constants, from strained cells in the ground state's own method, give the speeds and the Debye temperature. Cahill's model gives the conductivity of a glass, and Slack's formula a rough one for the crystal, with no scattering calculated and the anharmonicity guessed from Poisson's ratio. In our test on 51 measured crystals, with r²SCAN's elastic constants, Slack's was typically off by a factor of 2.6, either way. The ground state's own program gives the stresses. Our own scripts fit the elastic constants to them, and apply the published formulas."}, "structure": {"cell": {"a": 6.338}, "sites": [["Mg", "8c", 0.25, 0.25, 0.25], ["Si", "4a", 0, 0, 0]], "relaxed_in": "r²SCAN", "starting_structure": "a measured one from the Crystallography Open Database"}, "values": {"longitudinal_sound_speed_of_a_polycrystal_in_km/s": 7.95, "shear_sound_speed_of_a_polycrystal_in_km/s": 5.06, "Debye_mean_of_the_sound_speeds_in_km/s": 5.56, "highest_sound_speed_in_any_direction_in_km/s": 8.0, "lowest_sound_speed_in_any_direction_in_km/s": 5.01, "acoustic_impedance_of_a_polycrystal_in_MRayl": 15.9, "Debye_temperature_from_the_elastic_constants_in_K": 598, "least_lattice_thermal_conductivity_at_300_K_by_Cahill's_model_in_W/(m_K)": 1.07, "lattice_thermal_conductivity_at_300_K_by_Slack's_formula_in_W/(m_K)": 61.8}, "notes_on_the_results": {"notes": ["Sound, from the elastic constants by the DFT code's r²SCAN: in a polycrystal 7.95 km/s lengthwise and 5.06 in shear, from a bulk modulus of 58.2 GPa, a shear modulus of 51.1 GPa and a density of 2.00 g/cm³. Its acoustic impedance is 15.9 MRayl.", "The three waves' speeds in km/s are 8.00, 5.01 and 5.01 along a. Over all directions they range from 5.01 to 8.00.", "Debye temperature: 598 K, from a mean speed of 5.56 km/s, which is over the single crystal's directions and weights the slowest waves most.", "Cahill's model gives 1.07 W/(m K) at 300 K for the conductivity that its lattice would have as a glass, which is roughly the least that it could have.", "Slack's formula gives 62 W/(m K) at 300 K, for 3 atoms in the primitive cell and a Grüneisen parameter of 1.15, which is only guessed from Poisson's ratio, 0.16. No scattering of phonons was calculated."]}, "run_times": {"this_calculation": ["r²SCAN relaxation in a fixed cell for the elastic constants, 2 runs (3 atoms, 9×9×9 k-mesh, 3 steps): 8 to 10 s each on 4 vCPUs (Intel Xeon)."]}}